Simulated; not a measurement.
{"formula": "EuVF6", "space_group": "R-3", "property": "plasma frequency and Fermi velocity", "method": {"name": "r²SCAN+U (U = 1 eV on V)", "program": "The DFT code and BoltzTraP2 26.3.1", "known_error": "In our tests on 28 metals, its plasma frequencies missed the measured ones by 13% in the median and were mostly too high, most of all in the magnets Fe and FeSn, at 1.7 and 2.6 times the measured."}, "notes": ["BoltzTraP2 interpolated the bands from 2313 irreducible k-points. The sums over the Fermi surface are at 300 K, without spin–orbit coupling, averaged over magnetic domains. The plasma frequency is Drude's, unscreened. All electrons are taken to have one mean free path λ, which isn't calculated. Correlations that make electrons heavier are left out.", "These figures depend on the U, and this method can leave a real Mott insulator metallic.", "These are the figures of the magnetic order that is given, and can change much with that order.", "The remaining notes are on the crystal's structure and ground state.", "r²SCAN can make the volume of a compound of divalent Eu 5% too small. It also binds trivalent Eu too weakly, by about 0.6 eV for each Eu atom beyond its usual error, in our test against measurement.", "r²SCAN+U can choose the wrong magnetic order, or give one to a crystal that really has none."], "caution": "Some of these results are doubtful; see the notes after them.", "structure": {"cell": {"a": 5.39, "c": 14.739}, "sites": [["Eu", "3a", 0, 0, 0], ["V", "3b", 0, 0, 0.5], ["F", "18f", 0.0362, 0.3909, 0.2425]], "relaxed_in": "r²SCAN+U (U = 1 eV on V)", "starting_structure": "a calculated one, made by putting other elements into a structure from the Materials Project or the Crystallography Open Database and relaxing it with the learned potential PET-OMat"}, "values": {"plasma_frequency_eV": 0.49, "rms_fermi_velocity_1e5_m_per_s": 0.5, "resistivity_times_mean_free_path_1e-16_ohm_m2": 113, "lowest_plasma_frequency_eV": 0.42, "highest_plasma_frequency_eV": 0.6, "resistivity_times_mean_free_path_along_best_axis_1e-16_ohm_m2": 81.8, "resistivity_times_mean_free_path_along_worst_axis_1e-16_ohm_m2": 139, "spin_polarisation_of_current_percent": 100}, "ground_state": {"method": "r²SCAN+U", "program": "dft", "energy_above_hull_meV_per_atom": 35, "magnetic_order": "ferromagnetic", "kind_of_order_is_decided_in_this_method": false}, "notes_on_the_results": {"notes": ["The plasma frequency is 0.42 eV in the ab plane and 0.60 along c, with a root mean square of 0.49.", "The resistivity times λ is 139 × 10⁻¹⁶ Ω m² in the ab plane and 81.8 along c, with a harmonic mean of 113.", "The mean plasma frequency is 0.49 eV for the majority spin and 0.00 eV for the minority spin, which add in squares. In these sums the two spins have 0.57 and 0.00 states per eV and atom. With one relaxation time, the current's spin polarisation is 100%, in favour of the majority spin.", "r²SCAN+U puts europium's filled 4f states too high, so the real crystal may be a semiconductor, with no Fermi surface.", "The remaining notes are on the crystal's structure and ground state.", "The crystal's relaxation moved far from the starting structure.", "Its Eu has a moment of about 6 μB, which marks it as trivalent, or nearly so. The real trivalent ion has no moment in its ground state, since its orbital moment, which is left out here, cancels its spin. r²SCAN+U also puts its one empty majority-spin 4f level at or just above the Fermi level, which closes any real gap or makes it far too narrow.", "The magnetic order is undecided, since the lowest states are too close to rank with confidence.", "In its magnetic order, a distortion strains the crystal by up to 2.5% and shifts atoms by up to 0.06 Å, which is averaged out in the structure that is given.", "r²SCAN puts europium's filled 4f states too high, which often closes a gap, and then makes its magnetic order unreliable. In that functional the crystal's electrons nearly fill whole bands, so the real one may well be a semiconductor."]}, "run_times": {"this_property": ["r²SCAN+U single point with band energies, 7 runs (8 atoms, 810 k-points, spin-polarised): from 44 s (bands at 320 k-points) to 2.5 min (bands at 859 k-points) on 16 vCPUs (Intel Xeon), summing to 8.4 min.", "BoltzTraP2, band interpolation and Boltzmann transport, 3 runs (8 atoms, 3 bands): from 3 s (325 irreducible k-points) to 20 s (2,313 irreducible k-points) on 4 vCPUs (Intel Xeon), summing to 27 s.", "Together these used 2.3 vCPU-hours."]}}